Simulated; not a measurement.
{"formula": "Na4BaP2", "space_group": "R-3m", "property": "band gap", "method": {"name": "HSE06, without phonons or spin–orbit coupling, but for the values that name the coupling", "program": "dft", "known_error": "In our tests on 150 semiconductors to which it gave 1 to 4 eV, HSE06 missed the measured gap by 0.3 eV on average, and was up to about 1 eV too narrow in ionic ones."}, "notes": ["HSE06's band edges were sought on its k-mesh, at points where the ground state's bands lie at or near their edges, and where its own levels pointed to a narrower gap. So a place that symmetry doesn't fix is usually taken from those bands, and is only rough.", "Coordinates of k are in the reciprocal axes of the conventional cell."], "values": {"band_gap_eV": 1.6, "gap_type": "indirect, but nearly direct", "valence_top_at": "near k = (0.05, 0.05, 0)", "conduction_bottom_at": "Γ", "least_direct_gap_eV": 1.62, "least_direct_gap_at": "Γ", "band_gap_with_spin_orbit_eV": 1.6}, "structure": {"cell": {"a": 4.869, "c": 25.548}, "sites": [["Na", "6c", 0, 0, 0.1384], ["Na", "6c", 0, 0, 0.4193], ["Ba", "3a", 0, 0, 0], ["P", "6c", 0, 0, 0.2528]], "relaxed_in": "r²SCAN+rVV10", "starting_structure": "a calculated one, made by putting other elements into a structure from the Materials Project or the Crystallography Open Database and relaxing it with the learned potential PET-OMat"}, "ground_state": {"method": "r²SCAN+rVV10", "program": "dft", "energy_above_hull_meV_per_atom": 19, "band_gap_eV": 1.43, "magnetic_order": "none"}, "notes_on_the_results": {"notes": ["At their nearest, the two edges' k-points lie 0.13 Å⁻¹ apart.", "Spin–orbit coupling doesn't change the gap in r²SCAN on this structure, and so is taken not to change HSE06's."]}, "run_times": {"this_property": ["HSE06 single point with band energies (7 atoms, 108 k-points, bands at 3 k-points): 36 s on 16 vCPUs (Intel Xeon).", "r²SCAN single point, 2 runs (7 atoms): 6 s (50 k-points) and 9 s (256 k-points) on 4 vCPUs (Intel Xeon).", "r²SCAN single point with band energies, 2 runs (7 atoms, 50 k-points): 6 s (bands at 18 k-points) and 10 s (bands at 56 k-points) on 4 vCPUs (Intel Xeon).", "r²SCAN+SOC single point with band energies (7 atoms, 50 k-points, with a search for the band edges over many further k-points): 7 s on 16 vCPUs (Intel Xeon).", "Together these used 14 vCPU-minutes.", "Of these, the runs added for a study of the band edges with spin–orbit coupling (methods run: r²SCAN, r²SCAN+SOC) used 3.9 vCPU-minutes.", "A calculation may also rest on runs that weren't added for it."]}}